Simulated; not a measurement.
{"formula": "C4H4O6Pb", "space_group": "P2_12_12_1", "property": "refractive index and optical absorption", "method": {"name": "r²SCAN+rVV10 by independent particles, moved to HSE06's gap, without excitons, local fields, phonons or spin–orbit coupling", "program": "dft", "known_error": "In our tests on 54 crystals with direct gaps over 1.2 eV, it missed the refractive index measured below the gap by 3% on average, while Abbe numbers were about a quarter too high, and absorption near the edge was often only half the measured."}, "notes": ["If p, d or f levels of Pb form a band edge, spin–orbit coupling mixes them, which can brighten a weak or forbidden transition, though not one that parity forbids, and can shrink the spread between polarisations.", "The onsets share the error of HSE06's gap. In our tests on 56 compounds of Tl, Pb or Bi, HSE06 without spin–orbit coupling missed the measured gap by 0.5 eV on average, and was usually too wide.", "The remaining notes are on the crystal's structure and ground state.", "The gap in r²SCAN+rVV10 is typically 20 to 30% too narrow, by our tests.", "With spin–orbit coupling a gap in r²SCAN+rVV10 is usually too narrow, so it needn't be nearer the real one than the gap without."], "caution": "Some of these results are doubtful; see the notes after them.", "structure": {"cell": {"a": 8.028, "b": 8.181, "c": 8.707}, "sites": [["Pb", "4a", 0.0929, 0.202, 0.2542], ["H", "4a", 0.0306, 0.6012, 0.7171], ["H", "4a", 0.0112, 0.8422, 0.8416], ["H", "4a", 0.1216, 0.8701, 0.464], ["H", "4a", 0.1261, 0.6145, 0.9765], ["C", "4a", 0.0388, 0.0279, 0.6992], ["C", "4a", 0.0707, 0.4975, 0.9428], ["C", "4a", 0.1856, 0.1294, 0.6383], ["C", "4a", 0.2193, 0.3858, 0.9151], ["O", "4a", 0.0277, 0.9439, 0.4318], ["O", "4a", 0.0976, 0.8832, 0.7679], ["O", "4a", 0.1476, 0.2628, 0.5745], ["O", "4a", 0.1695, 0.9266, 0.1472], ["O", "4a", 0.1704, 0.561, 0.3262], ["O", "4a", 0.2236, 0.2507, 0.9859]], "relaxed_in": "r²SCAN+rVV10", "starting_structure": "a measured one from the Crystallography Open Database"}, "values": {"refractive_index_at_long_wavelengths": 1.8, "electronic_permittivity": 3.25, "refractive_index_at_589_nm": 1.83, "refractive_index_at_589_nm_by_polarisation": {"along a": 1.87, "along b": 1.85, "along c": 1.78}, "birefringence_at_long_wavelengths": 0.082, "birefringence_at_589_nm": 0.087, "abbe_number": 41, "onset_of_direct_absorption_at_1_per_μm_eV": 5.62, "onset_above_band_gap_eV": 0.32, "onset_of_direct_absorption_at_10_per_μm_eV": 5.95, "direct_absorption_at_589_nm_per_μm": 0, "efficiency_of_an_ideal_solar_cell_0.5_μm_thick_by_direct_absorption_percent": 0.0}, "ground_state": {"method": "r²SCAN+rVV10", "program": "dft", "energy_above_hull_meV_per_atom": 133, "magnetic_order": "none"}, "notes_on_the_results": {"notes": ["Every transition is moved up by 1.03 eV, which makes the least direct gap 5.43 eV, as in HSE06. The band gap in HSE06 is 5.31 eV, and without phonons nothing is absorbed between the two.", "The transition across r²SCAN+rVV10's least direct gap, at Γ, is weak: its Kane energy 2|p|²/m is 0.01 eV, as a mean over polarisations (0.00 along a, 0.04 along b and 0.00 along c). That is summed over the 2 transitions within about 0.03 eV of the lowest. The first transition at that point whose mean Kane energy is 1 eV or more lies 1.23 eV higher.", "Some polarisation reaches 1 per μm at 5.57 eV, and at 5.73 eV all of them do, a spread of 0.16 eV. By axis, it is first reached at 5.57 eV along a, 5.73 eV along b and 5.60 eV along c.", "Up to 12 eV, the mean ε₂, smoothed by 0.1 eV, has a peak of 4.3 at 7.6 eV.", "Spin–orbit coupling, which is left out, narrows the least direct gap by 0.40 eV, and may move the onsets by as much.", "The remaining notes are on the crystal's structure and ground state.", "The ground state's band edges weren't searched for again with spin–orbit coupling, so its gap with that may be too wide."]}, "run_times": {"this_property": ["HSE06 single point with band energies (60 atoms, 3×3×3 k-mesh, bands at 7 k-points): 52 s on 32 vCPUs (AMD EPYC).", "r²SCAN+rVV10 single point with independent-particle optics (60 atoms, 36 k-points, 18-point k-mesh for the optics, 281 bands, k·p interpolation between the k-points): 61 s on 16 vCPUs (AMD EPYC).", "r²SCAN+rVV10 single point with independent-particle optics (60 atoms, 36 k-points, 1 k-point for the optics, 90 empty bands): 38 s on 16 vCPUs (AMD EPYC).", "Together these used 54 vCPU-minutes."]}}